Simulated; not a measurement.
{"formula": "TiCuAgZn", "space_group": "F-43m", "property": "Bader charges", "method": {"name": "r²SCAN, with Bader's analysis of the density", "program": "our DFT code", "known_error": "In our tests on over 100 crystals, our DFT code's and VASP's mean charges of an element differed by 0.01 e in the median, and by about 0.3 e at most, in perchlorates, where our DFT code's match a calculation with all the electrons."}, "notes": ["A Bader charge is not an oxidation state: in a salt it's usually smaller, and in an alloy it also counts how the atoms share the space.", "Our own script averages the atoms' charges, and gives any maximum of the density on a bond between two like atoms of a non-metal or metalloid to those atoms.", "Electrons between the atoms, as in an electride, count as an atom's unless the density has a maximum there."], "values": {"mean_charges_e": {"Ti": 1.39, "Cu": -0.58, "Ag": -0.83, "Zn": 0.02}, "mean_basin_volumes_Å3": {"Ti": 10.6, "Cu": 15.4, "Ag": 18.9, "Zn": 13.7}}, "structure": {"cell": {"a": 6.164}, "sites": [["Ti", "4a", 0, 0, 0], ["Cu", "4c", 0.25, 0.25, 0.25], ["Ag", "4d", 0.75, 0.75, 0.75], ["Zn", "4b", 0.5, 0.5, 0.5]], "relaxed_in": "r²SCAN", "starting_structure": "a calculated one from the Open Quantum Materials Database"}, "ground_state": {"method": "r²SCAN", "program": "our DFT code", "energy_above_hull_meV_per_atom": 122, "magnetic_order": "none"}, "run_times": {"this_property": ["Our DFT code, r²SCAN single point with Bader charges (4 atoms, 15×15×15 k-mesh): 23 s on 4 vCPUs (Intel Xeon)."]}}